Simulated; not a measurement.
{"material": "amorphous Ba₀.₇La₀.₃O₁.₁₅ on GaN", "family": "amorphous insulators on GaN and silicon carbide", "design": {"channel": "GaN", "host": "Ba", "guest": "La", "share": 0.3, "nitrogen": 0}, "what": "one cell of amorphous Ba₀.₇La₀.₃O₁.₁₅", "formula": "Ba28La12O46", "method": "Quenched from the melt with the learned potential PET-MAD, which also gave the vibrations, and relaxed with its cell in r²SCAN (our DFT code). The gap with vibrations is from one snapshot, so its difference from the gap at rest is noisy. A gap is at Γ. It passes over one filled level for every 20 anions, and up to as many empty ones that are spread over fewer than ten atoms. The optical permittivity is from r²SCAN in VASP.", "check_against_measurements": {"summary": "Barriers for holes were compared with 18 photoemission values from three groups, mostly of simple oxides on GaN. A change of insulator within one group's values was 0.63 eV off, against 1.03 eV for predicting no change, but among the metal oxides alone it was hardly better than predicting no change. Barriers for electrons failed the same check (1.6 eV off, no better than no change), and oxynitrides, the interface's own dipole and the other properties are unchecked.", "properties": {"barrier for holes": {"bar": "missed, with an error in a change of 0.63 eV, where 0.5 was allowed and predicting no change gives 1.03", "least_change_taken_as_resolved": "0.65 eV"}}, "failed": {"barrier for electrons": "an error in a change of 1.63 eV, against a bar of 0.50 and 1.60 for predicting no change"}}, "known_limit": "Against 12 measured cases on GaN and SiC, ten of this method's conduction edges were within about 0.8 eV, as often high as low. MgO's was about 3 eV too low, and that of an oxide of Al and Ti 1.5 eV too high. So a change in the barrier for electrons between insulators was no better than predicting none.", "caveats": ["By our own rule, a cell is partly crystallised if its cations' strongest Bragg peak is over half a perfect crystal's. Glassy ones have 0.15 to 0.4 of it, and some lie between.", "The hybrid's gaps of these glasses can miss those of real films by about 2 eV either way. Silica's is 9.9 eV against a measured 8.9 (Afanas'ev and Stesmans, 2000), and MgO's barriers on GaN are 2.3 eV for holes and 0.1 for electrons, against a measured 1.2 and 2.8 (Supardan and colleagues, 2019)."], "quench_ps": 13.8, "partly_crystallised": false, "density_g_cm3": 5.173, "optical_permittivity_zz": 3.621, "gap_ev": {"r2scan": 2.599, "hse06": 3.48, "dielectric_dependent_pbe0": 4.413, "dielectric_dependent_pbe0_with_vibrations": 4.309}, "cations": {"Ba": {"anions_around": 4.714, "median_bond_angstrom": 2.656}, "La": {"anions_around": 5.333, "median_bond_angstrom": 2.408}}, "largest_force_left_ev_angstrom": 0.028, "structure_from_learned_potential": {"lattice_angstrom": [[12.628, 0.0, 0.0], [0.0, 12.628, 0.0], [0.0, 0.0, 12.628]], "sites_fractional": [["Ba", 0.0339, 0.9967, 0.2173], ["O", 0.2072, 0.0425, 0.2921], ["Ba", 0.2133, 0.2446, 0.228], ["Ba", 0.3677, 0.2784, 0.9634], ["O", 0.7907, 0.4054, 0.7538], ["Ba", 0.9704, 0.3532, 0.6636], ["Ba", 0.793, 0.5696, 0.624], ["O", 0.8957, 0.9315, 0.697], ["O", 0.5173, 0.6503, 0.9307], ["Ba", 0.2223, 0.2326, 0.6714], ["Ba", 0.3858, 0.4074, 0.483], ["O", 0.604, 0.8498, 0.0566], ["Ba", 0.9667, 0.7938, 0.8297], ["La", 0.3503, 0.7273, 0.8631], ["O", 0.3943, 0.8886, 0.7615], ["O", 0.8242, 0.4764, 0.2403], ["O", 0.8275, 0.648, 0.804], ["O", 0.3636, 0.1214, 0.8521], ["La", 0.1569, 0.4967, 0.9464], ["Ba", 0.3145, 0.5276, 0.2178], ["O", 0.7392, 0.567, 0.0085], ["Ba", 0.4741, 0.0954, 0.6735], ["La", 0.7982, 0.3154, 0.1742], ["La", 0.5187, 0.235, 0.2387], ["O", 0.5755, 0.4833, 0.5464], ["La", 0.8723, 0.4846, 0.8988], ["Ba", 0.8874, 0.6594, 0.1393], ["O", 0.2857, 0.6185, 0.0106], ["La", 0.5804, 0.4862, 0.0288], ["O", 0.3786, 0.1789, 0.1284], ["La", 0.2383, 0.8544, 0.6561], ["Ba", 0.6622, 0.5403, 0.3479], ["O", 0.3311, 0.6723, 0.6884], ["O", 0.9683, 0.2156, 0.1979], ["La", 0.4669, 0.7356, 0.1028], ["Ba", 0.0231, 0.0147, 0.5782], ["O", 0.3451, 0.8791, 0.5117], ["Ba", 0.3575, 0.988, 0.1657], ["O", 0.0398, 0.3888, 0.86], ["O", 0.3798, 0.2172, 0.5518], ["O", 0.3544, 0.8675, 0.9949], ["O", 0.8514, 0.379, 0.4928], ["O", 0.6331, 0.8435, 0.7788], ["O", 0.5036, 0.0583, 0.2948], ["O", 0.0066, 0.5369, 0.5937], ["Ba", 0.0273, 0.2295, 0.9988], ["Ba", 0.3521, 0.0573, 0.43], ["O", 0.8948, 0.0023, 0.3929], ["Ba", 0.6786, 0.3059, 0.5501], ["O", 0.0216, 0.5991, 0.0003], ["O", 0.8463, 0.3211, 0.9976], ["O", 0.6182, 0.3199, 0.1074], ["La", 0.731, 0.9923, 0.7213], ["La", 0.2344, 0.9917, 0.8855], ["O", 0.6101, 0.9689, 0.5668], ["O", 0.5125, 0.5732, 0.1841], ["Ba", 0.5135, 0.8035, 0.6133], ["O", 0.7088, 0.0508, 0.905], ["O", 0.5164, 0.3914, 0.8853], ["Ba", 0.2229, 0.7733, 0.374], ["O", 0.2728, 0.4354, 0.6656], ["O", 0.8451, 0.8126, 0.9997], ["O", 0.6964, 0.2255, 0.3316], ["Ba", 0.9587, 0.5082, 0.3945], ["O", 0.3784, 0.3463, 0.2961], ["O", 0.1771, 0.8069, 0.8482], ["O", 0.2344, 0.5629, 0.4208], ["O", 0.3221, 0.7591, 0.2053], ["Ba", 0.4652, 0.499, 0.728], ["Ba", 0.9303, 0.801, 0.4366], ["O", 0.6593, 0.1676, 0.6944], ["O", 0.1794, 0.0255, 0.7086], ["Ba", 0.9237, 0.2069, 0.3958], ["Ba", 0.6784, 0.0223, 0.3902], ["Ba", 0.5166, 0.9666, 0.9082], ["La", 0.6966, 0.7306, 0.9107], ["Ba", 0.6877, 0.2587, 0.8729], ["O", 0.8095, 0.6455, 0.4222], ["O", 0.0589, 0.2078, 0.5522], ["O", 0.1942, 0.3649, 0.0623], ["Ba", 0.7607, 0.9705, 0.0694], ["O", 0.0315, 0.7845, 0.2536], ["O", 0.1259, 0.0302, 0.0259], ["La", 0.1803, 0.5827, 0.5955], ["Ba", 0.1598, 0.771, 0.0722], ["O", 0.1085, 0.7777, 0.5496]]}, "structure_after_r2scan": {"lattice_angstrom": [[12.319, 0.019, -0.051], [0.019, 12.698, 0.315], [-0.051, 0.315, 12.83]], "sites_fractional": [["Ba", 0.0315, 0.9992, 0.2247], ["O", 0.2033, 0.0469, 0.3023], ["Ba", 0.2046, 0.2506, 0.2274], ["Ba", 0.3671, 0.2776, 0.9639], ["O", 0.7773, 0.4065, 0.7563], ["Ba", 0.9472, 0.3376, 0.6648], ["Ba", 0.7761, 0.5612, 0.6181], ["O", 0.9108, 0.9493, 0.6959], ["O", 0.5272, 0.6749, 0.9568], ["Ba", 0.2157, 0.2369, 0.6639], ["Ba", 0.3708, 0.4136, 0.4742], ["O", 0.6317, 0.8607, 0.0696], ["Ba", 0.973, 0.787, 0.8077], ["La", 0.3565, 0.7247, 0.8781], ["O", 0.4013, 0.8855, 0.7671], ["O", 0.8401, 0.465, 0.2401], ["O", 0.8182, 0.6468, 0.794], ["O", 0.3783, 0.117, 0.8627], ["La", 0.1586, 0.4927, 0.9388], ["Ba", 0.3153, 0.5403, 0.2113], ["O", 0.7439, 0.5643, 0.0092], ["Ba", 0.4647, 0.0907, 0.6792], ["La", 0.7975, 0.3152, 0.1621], ["La", 0.5109, 0.2365, 0.2411], ["O", 0.5667, 0.4808, 0.534], ["La", 0.8704, 0.485, 0.8912], ["Ba", 0.8927, 0.6474, 0.1346], ["O", 0.2825, 0.6112, 0.0174], ["La", 0.5732, 0.4963, 0.0307], ["O", 0.3705, 0.1844, 0.1332], ["La", 0.2454, 0.8474, 0.6607], ["Ba", 0.6678, 0.5241, 0.3462], ["O", 0.324, 0.666, 0.7079], ["O", 0.9604, 0.2051, 0.1893], ["La", 0.4869, 0.7529, 0.1205], ["Ba", 0.0366, 0.0147, 0.5635], ["O", 0.3521, 0.8713, 0.5172], ["Ba", 0.3429, 0.9941, 0.1652], ["O", 0.0392, 0.3859, 0.8509], ["O", 0.3808, 0.2218, 0.5509], ["O", 0.3633, 0.8661, 0.002], ["O", 0.832, 0.3774, 0.4941], ["O", 0.6476, 0.8576, 0.7827], ["O", 0.4919, 0.0586, 0.299], ["O", 0.9917, 0.5259, 0.6016], ["Ba", 0.0256, 0.226, 0.9923], ["Ba", 0.3494, 0.057, 0.4386], ["O", 0.8967, 0.0026, 0.3924], ["Ba", 0.653, 0.2946, 0.5379], ["O", 0.0192, 0.5854, 0.9922], ["O", 0.8417, 0.3197, 0.9906], ["O", 0.6094, 0.3228, 0.1065], ["La", 0.7402, 0.0072, 0.7207], ["La", 0.2405, 0.9886, 0.8837], ["O", 0.6155, 0.9799, 0.5684], ["O", 0.5193, 0.5796, 0.1881], ["Ba", 0.529, 0.8116, 0.624], ["O", 0.7252, 0.0575, 0.9003], ["O", 0.5016, 0.414, 0.8887], ["Ba", 0.2266, 0.7682, 0.3804], ["O", 0.2726, 0.4334, 0.6605], ["O", 0.8691, 0.8054, 0.9842], ["O", 0.6924, 0.2189, 0.3309], ["Ba", 0.9627, 0.5039, 0.4022], ["O", 0.3717, 0.352, 0.2917], ["O", 0.18, 0.8114, 0.8549], ["O", 0.2117, 0.5627, 0.4317], ["O", 0.325, 0.7549, 0.2126], ["Ba", 0.4573, 0.4997, 0.715], ["Ba", 0.9309, 0.7959, 0.4326], ["O", 0.6521, 0.1755, 0.6985], ["O", 0.2013, 0.0266, 0.6989], ["Ba", 0.908, 0.2123, 0.3904], ["Ba", 0.6754, 0.0151, 0.3835], ["Ba", 0.5314, 0.9661, 0.9141], ["La", 0.7098, 0.7341, 0.9116], ["Ba", 0.6751, 0.2647, 0.8713], ["O", 0.8084, 0.6429, 0.4157], ["O", 0.0509, 0.2106, 0.5442], ["O", 0.1856, 0.3532, 0.0508], ["Ba", 0.7998, 0.9688, 0.0526], ["O", 0.0364, 0.7835, 0.2571], ["O", 0.1384, 0.0203, 0.0316], ["La", 0.1665, 0.5797, 0.6048], ["Ba", 0.1584, 0.774, 0.0726], ["O", 0.1065, 0.7709, 0.5601]]}, "run_times": ["r²SCAN and HSE06 on the channel's crystal in our DFT code (4 atoms): 11 s on 16 vCPUs (Intel Xeon).", "melt, quench and vibrations of the glass with PET-MAD, 6 runs (86 atoms): 1,152 to 1,899 s each on 4 vCPUs (AMD EPYC).", "r²SCAN relaxation of the glass in our DFT code, 6 runs (86 atoms): 140 to 1,143 s each on 16 vCPUs (AMD EPYC, Intel Xeon).", "levels of the glass in our DFT code, once with HSE06 and twice with dielectric-dependent PBE0, 6 runs (86 atoms): 268 to 925 s each on 16 vCPUs (AMD EPYC, Intel Xeon).", "melt and quench of the insulator on the channel with PET-MAD, 10 runs (276 atoms): 622 to 3,044 s each on 16 vCPUs (AMD EPYC, Intel Xeon).", "r²SCAN relaxation of the stack in our DFT code, 10 runs (366 atoms): 561 to 1,652 s each on 16 vCPUs (AMD EPYC, Intel Xeon)."]}